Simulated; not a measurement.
{"series": "recombinative desorption, as the crystal changes (reaction: H* + H* → H₂(g); face: (001)-2×1; cover of the other sites: H; strain: that of growth on Si; at the two atoms of one dimer (Ge–H and Ge–H))", "what_changes": "the crystal", "about": "These values are gathered from the members' own records, and the series may have further members that aren't given here. A pair of members is compared in the methods that have both. The methods disagree on it if two put it in opposite orders, each by more than any stated margin, and it's otherwise too close to tell if one is within that margin. Signs are counted likewise. A percentage is null where the mean size is within the margin. Agreement between methods doesn't show that they're right.", "quantities": [{"quantity": "the barrier from the lowest earlier minimum on the surface to the saddle, in eV", "methods_and_checks": ["Plane-wave PAW DFT on slabs in the DFT code, with no zero-point terms. A learned potential proposed the structures, r²SCAN+rVV10 converged them, and any other method is a single point on those. This sort of step missed our check against measurements. Against 6 measured barriers to the desorption of H₂ from Si, Ge and diamond, and of HCl and HBr from Ge, with zero-point terms added and the lowest of our mechanisms for each, r²SCAN+rVV10 was off by 0.33 eV on average (15% of their mean size), and too high in 4. On the same structures the error was 0.34 eV (15%) in HSE06-D3(BJ), 0.43 eV (19%) in rev-vdW-DF2, 0.49 eV (21%) in RPBE. Of 8 differences over 0.3 eV between those cases, r²SCAN+rVV10 had the right sign in 8, and was off by 0.63 eV (39%) on average. Most of the references rest on desorption peaks with an assumed prefactor, and are uncertain by about 15%. The largest misses, on diamond, are each for one mechanism. RPBE has no dispersion term, so can put a state that dispersion binds, as it does a large adsorbed molecule, far too high. The methods' agreement is therefore also counted without it. A value “on a cluster” is a hybrid's on the slab, corrected to the named method on a cluster that is cut from it, and so isn't independent of that hybrid's."], "members": [{"member": "Si", "r²SCAN+rVV10": 2.28, "CCSD(T) on a cluster": 2.55, "HSE06-D3(BJ)": 2.3, "rev-vdW-DF2": 2.04, "RPBE": 2.08, "ωB97M-V": 2.6}, {"member": "Si₀.₅Ge₀.₅", "note": "Its own record lists a doubt.", "r²SCAN+rVV10": 2.24, "HSE06-D3(BJ)": 2.26, "rev-vdW-DF2": 1.97, "RPBE": 2.01, "ωB97M-V on a cluster": 2.5}, {"member": "Si₀.₇₅Ge₀.₂₅", "r²SCAN+rVV10": 2.27, "CCSD(T) on a cluster": 2.52, "HSE06-D3(BJ)": 2.28, "rev-vdW-DF2": 2.01, "RPBE": 2.05, "ωB97M-V": 2.56}], "agreement": {"margin": 0.03, "all methods but CCSD(T) on a cluster and RPBE and ωB97M-V on a cluster": {"on_each_member's_sign": {"agree": 3, "disagree": 0}, "on_each_pair's_order": {"agree": 1, "disagree": 0, "too_close_to_tell": 2}}, "all methods": {"on_each_member's_sign": {"agree": 3, "disagree": 0}, "on_each_pair's_order": {"agree": 1, "disagree": 0, "too_close_to_tell": 2}}, "HSE06-D3(BJ) against r²SCAN+rVV10": {"on_each_member's_sign": {"agree": 3, "disagree": 0}, "on_each_pair's_order": {"agree": 1, "disagree": 0, "too_close_to_tell": 2}, "mean_difference": 0.0167, "mean_absolute_difference_as_percent_of_the_mean_size": 0.7, "mean_absolute_difference_in_changes_between_members_as_percent_of_their_mean_size": null}, "rev-vdW-DF2 against r²SCAN+rVV10": {"on_each_member's_sign": {"agree": 3, "disagree": 0}, "on_each_pair's_order": {"agree": 1, "disagree": 0, "too_close_to_tell": 2}, "mean_difference": -0.257, "mean_absolute_difference_as_percent_of_the_mean_size": 11.3, "mean_absolute_difference_in_changes_between_members_as_percent_of_their_mean_size": null}, "ωB97M-V against r²SCAN+rVV10": {"on_each_member's_sign": {"agree": 2, "disagree": 0}, "on_each_pair's_order": {"agree": 0, "disagree": 0, "too_close_to_tell": 1}, "mean_difference": 0.305, "mean_absolute_difference_as_percent_of_the_mean_size": 13.4, "mean_absolute_difference_in_changes_between_members_as_percent_of_their_mean_size": null}, "RPBE against r²SCAN+rVV10": {"on_each_member's_sign": {"agree": 3, "disagree": 0}, "on_each_pair's_order": {"agree": 1, "disagree": 0, "too_close_to_tell": 2}, "mean_difference": -0.217, "mean_absolute_difference_as_percent_of_the_mean_size": 9.6, "mean_absolute_difference_in_changes_between_members_as_percent_of_their_mean_size": null}, "CCSD(T) on a cluster against r²SCAN+rVV10": {"on_each_member's_sign": {"agree": 2, "disagree": 0}, "on_each_pair's_order": {"agree": 0, "disagree": 0, "too_close_to_tell": 1}, "mean_difference": 0.26, "mean_absolute_difference_as_percent_of_the_mean_size": 11.4, "mean_absolute_difference_in_changes_between_members_as_percent_of_their_mean_size": null}}}, {"quantity": "the largest rise on the whole way from the reactants to the products, any desorption included, in eV", "methods_and_checks": ["Plane-wave PAW DFT on slabs in the DFT code, with no zero-point terms. A learned potential proposed the structures, r²SCAN+rVV10 converged them, and any other method is a single point on those. This sort of step missed our check against measurements. Against 6 measured barriers to the desorption of H₂ from Si, Ge and diamond, and of HCl and HBr from Ge, with zero-point terms added and the lowest of our mechanisms for each, r²SCAN+rVV10 was off by 0.33 eV on average (15% of their mean size), and too high in 4. On the same structures the error was 0.34 eV (15%) in HSE06-D3(BJ), 0.43 eV (19%) in rev-vdW-DF2, 0.49 eV (21%) in RPBE. Of 8 differences over 0.3 eV between those cases, r²SCAN+rVV10 had the right sign in 8, and was off by 0.63 eV (39%) on average. Most of the references rest on desorption peaks with an assumed prefactor, and are uncertain by about 15%. The largest misses, on diamond, are each for one mechanism. RPBE has no dispersion term, so can put a state that dispersion binds, as it does a large adsorbed molecule, far too high. The methods' agreement is therefore also counted without it. A value “on a cluster” is a hybrid's on the slab, corrected to the named method on a cluster that is cut from it, and so isn't independent of that hybrid's."], "members": [{"member": "Si", "r²SCAN+rVV10": 2.28, "CCSD(T) on a cluster": 2.55, "HSE06-D3(BJ)": 2.3, "rev-vdW-DF2": 2.04, "RPBE": 2.08, "ωB97M-V": 2.6}, {"member": "Si₀.₅Ge₀.₅", "note": "Its own record lists a doubt.", "r²SCAN+rVV10": 2.24, "HSE06-D3(BJ)": 2.26, "rev-vdW-DF2": 1.97, "RPBE": 2.01, "ωB97M-V on a cluster": 2.5}, {"member": "Si₀.₇₅Ge₀.₂₅", "r²SCAN+rVV10": 2.27, "CCSD(T) on a cluster": 2.52, "HSE06-D3(BJ)": 2.28, "rev-vdW-DF2": 2.01, "RPBE": 2.05, "ωB97M-V": 2.56}], "agreement": {"margin": 0.03, "all methods but CCSD(T) on a cluster and RPBE and ωB97M-V on a cluster": {"on_each_member's_sign": {"agree": 3, "disagree": 0}, "on_each_pair's_order": {"agree": 1, "disagree": 0, "too_close_to_tell": 2}}, "all methods": {"on_each_member's_sign": {"agree": 3, "disagree": 0}, "on_each_pair's_order": {"agree": 1, "disagree": 0, "too_close_to_tell": 2}}, "HSE06-D3(BJ) against r²SCAN+rVV10": {"on_each_member's_sign": {"agree": 3, "disagree": 0}, "on_each_pair's_order": {"agree": 1, "disagree": 0, "too_close_to_tell": 2}, "mean_difference": 0.0167, "mean_absolute_difference_as_percent_of_the_mean_size": 0.7, "mean_absolute_difference_in_changes_between_members_as_percent_of_their_mean_size": null}, "rev-vdW-DF2 against r²SCAN+rVV10": {"on_each_member's_sign": {"agree": 3, "disagree": 0}, "on_each_pair's_order": {"agree": 1, "disagree": 0, "too_close_to_tell": 2}, "mean_difference": -0.257, "mean_absolute_difference_as_percent_of_the_mean_size": 11.3, "mean_absolute_difference_in_changes_between_members_as_percent_of_their_mean_size": null}, "ωB97M-V against r²SCAN+rVV10": {"on_each_member's_sign": {"agree": 2, "disagree": 0}, "on_each_pair's_order": {"agree": 0, "disagree": 0, "too_close_to_tell": 1}, "mean_difference": 0.305, "mean_absolute_difference_as_percent_of_the_mean_size": 13.4, "mean_absolute_difference_in_changes_between_members_as_percent_of_their_mean_size": null}, "RPBE against r²SCAN+rVV10": {"on_each_member's_sign": {"agree": 3, "disagree": 0}, "on_each_pair's_order": {"agree": 1, "disagree": 0, "too_close_to_tell": 2}, "mean_difference": -0.217, "mean_absolute_difference_as_percent_of_the_mean_size": 9.6, "mean_absolute_difference_in_changes_between_members_as_percent_of_their_mean_size": null}, "CCSD(T) on a cluster against r²SCAN+rVV10": {"on_each_member's_sign": {"agree": 2, "disagree": 0}, "on_each_pair's_order": {"agree": 0, "disagree": 0, "too_close_to_tell": 1}, "mean_difference": 0.26, "mean_absolute_difference_as_percent_of_the_mean_size": 11.4, "mean_absolute_difference_in_changes_between_members_as_percent_of_their_mean_size": null}}}, {"quantity": "the reaction energy, in eV", "methods_and_checks": ["Plane-wave PAW DFT on slabs in the DFT code, with no zero-point terms. A learned potential proposed the structures, r²SCAN+rVV10 converged them, and any other method is a single point on those. This sort of step missed our check against measurements. Against 6 measured barriers to the desorption of H₂ from Si, Ge and diamond, and of HCl and HBr from Ge, with zero-point terms added and the lowest of our mechanisms for each, r²SCAN+rVV10 was off by 0.33 eV on average (15% of their mean size), and too high in 4. On the same structures the error was 0.34 eV (15%) in HSE06-D3(BJ), 0.43 eV (19%) in rev-vdW-DF2, 0.49 eV (21%) in RPBE. Of 8 differences over 0.3 eV between those cases, r²SCAN+rVV10 had the right sign in 8, and was off by 0.63 eV (39%) on average. Most of the references rest on desorption peaks with an assumed prefactor, and are uncertain by about 15%. The largest misses, on diamond, are each for one mechanism. RPBE has no dispersion term, so can put a state that dispersion binds, as it does a large adsorbed molecule, far too high. The methods' agreement is therefore also counted without it. A value “on a cluster” is a hybrid's on the slab, corrected to the named method on a cluster that is cut from it, and so isn't independent of that hybrid's."], "members": [{"member": "Si", "r²SCAN+rVV10": 1.54, "CCSD(T) on a cluster": 1.6, "HSE06-D3(BJ)": 1.54, "rev-vdW-DF2": 1.17, "RPBE": 1.03, "ωB97M-V": 1.69}, {"member": "Si₀.₅Ge₀.₅", "note": "Its own record lists a doubt.", "r²SCAN+rVV10": 1.42, "HSE06-D3(BJ)": 1.42, "rev-vdW-DF2": 1.01, "RPBE": 0.87, "ωB97M-V on a cluster": 1.52}, {"member": "Si₀.₇₅Ge₀.₂₅", "r²SCAN+rVV10": 1.49, "CCSD(T) on a cluster": 1.56, "HSE06-D3(BJ)": 1.49, "rev-vdW-DF2": 1.11, "RPBE": 0.98, "ωB97M-V": 1.65}], "agreement": {"margin": 0.03, "all methods but CCSD(T) on a cluster and RPBE and ωB97M-V on a cluster": {"on_each_member's_sign": {"agree": 3, "disagree": 0}, "on_each_pair's_order": {"agree": 3, "disagree": 0}}, "all methods": {"on_each_member's_sign": {"agree": 3, "disagree": 0}, "on_each_pair's_order": {"agree": 3, "disagree": 0}}, "HSE06-D3(BJ) against r²SCAN+rVV10": {"on_each_member's_sign": {"agree": 3, "disagree": 0}, "on_each_pair's_order": {"agree": 3, "disagree": 0}, "mean_difference": 0.0, "mean_absolute_difference_as_percent_of_the_mean_size": 0.0, "mean_absolute_difference_in_changes_between_members_as_percent_of_their_mean_size": 0.0}, "rev-vdW-DF2 against r²SCAN+rVV10": {"on_each_member's_sign": {"agree": 3, "disagree": 0}, "on_each_pair's_order": {"agree": 3, "disagree": 0}, "mean_difference": -0.387, "mean_absolute_difference_as_percent_of_the_mean_size": 26.1, "mean_absolute_difference_in_changes_between_members_as_percent_of_their_mean_size": 33.3}, "ωB97M-V against r²SCAN+rVV10": {"on_each_member's_sign": {"agree": 2, "disagree": 0}, "on_each_pair's_order": {"agree": 1, "disagree": 0}, "mean_difference": 0.155, "mean_absolute_difference_as_percent_of_the_mean_size": 10.2, "mean_absolute_difference_in_changes_between_members_as_percent_of_their_mean_size": 20.0}, "RPBE against r²SCAN+rVV10": {"on_each_member's_sign": {"agree": 3, "disagree": 0}, "on_each_pair's_order": {"agree": 3, "disagree": 0}, "mean_difference": -0.523, "mean_absolute_difference_as_percent_of_the_mean_size": 35.3, "mean_absolute_difference_in_changes_between_members_as_percent_of_their_mean_size": 33.3}, "CCSD(T) on a cluster against r²SCAN+rVV10": {"on_each_member's_sign": {"agree": 2, "disagree": 0}, "on_each_pair's_order": {"agree": 1, "disagree": 0}, "mean_difference": 0.065, "mean_absolute_difference_as_percent_of_the_mean_size": 4.3, "mean_absolute_difference_in_changes_between_members_as_percent_of_their_mean_size": 20.0}}}]}